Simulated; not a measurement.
{"formula": "HfNiSn", "space_group": "F-43m", "property": "elastic stiffness", "method": {"name": "r²SCAN, from the stresses under strains of about 1% with the atoms relaxed, at 0 K", "program": "dft", "known_error": "In our tests of r²SCAN on semiconductors and insulators without moments, the bulk modulus was typically 6% from the measured one (167 crystals), and the shear modulus 4%, mostly too high (57)."}, "notes": ["The constants are the independent ones, in Voigt's notation.", "The first three moduli are a polycrystal's, as Hill's means of Reuss's and Voigt's bounds, and they give the sound speeds and the Debye temperature. The hydrostatic bulk modulus is a single crystal's, in the limit of zero pressure. The minimum conductivity is Cahill's estimate of what vibrations alone would carry in the same solid fully disordered, at high temperature, and isn't the crystal's.", "An elastically stable crystal can still have unstable vibrations.", "The values leave out spin–orbit coupling.", "The remaining notes are on the crystal's structure and ground state.", "In an intermetallic compound, boride, carbide or silicide of a transition metal, the gap in r²SCAN can be too wide as well as too narrow."], "caution": "The crystal's structure or ground state is in some doubt; see the notes after the results.", "values": {"bulk_modulus_GPa": 138, "shear_modulus_GPa": 86.5, "young_modulus_GPa": 215, "poisson_ratio": 0.24, "elastically_stable": true, "elastic_constants_GPa": {"C11": 265, "C12": 75.1, "C44": 81.2}, "density_g_per_cm3": 10.5, "hydrostatic_bulk_modulus_GPa": 138, "bulk_modulus_bounds_GPa": [138, 138], "shear_modulus_bounds_GPa": [86.2, 86.8], "universal_anisotropy_index": 0.03, "bulk_over_shear_modulus": 1.6, "young_moduli_along_x_y_z_GPa": [232, 232, 232], "linear_compressibilities_along_x_y_z_per_TPa": [2.41, 2.41, 2.41], "longitudinal_sound_speed_km_per_s": 4.91, "transverse_sound_speed_km_per_s": 2.87, "mean_sound_speed_km_per_s": 3.18, "debye_temperature_K": 356, "minimum_lattice_thermal_conductivity_W_per_m_K": 0.84}, "measured": ["Measured: Poisson's ratio 0.223 (half-Heusler, polycrystal, hot-pressed).", "Measured: Young's modulus 161.1 GPa (half-Heusler, polycrystal, RUS).", "Measured: Young's modulus 161.1 GPa (half-Heusler, polycrystal, hot-pressed, RUS).", "Measured: density 10.5 g/cm³ (AgAsMg type, powder, X-ray density).", "Measured: shear modulus 65.9 GPa (half-Heusler, isotropic polycrystal, printed as c44, RUS)."], "structure": {"cell": {"a": 6.077}, "sites": [["Hf", "4a", 0, 0, 0], ["Ni", "4c", 0.25, 0.25, 0.25], ["Sn", "4b", 0.5, 0.5, 0.5]], "relaxed_in": "r²SCAN", "starting_structure": "a calculated one from the Materials Project"}, "ground_state": {"method": "r²SCAN", "program": "dft", "energy_above_hull_meV_per_atom": 0, "magnetic_order": "none"}, "notes_on_the_results": {"notes": ["The remaining notes are on the crystal's structure and ground state.", "Learned potentials relaxed some other structures of this formula and put them higher, and DFT didn't calculate them, so one may still be lower."]}, "run_times": {"this_property": ["r²SCAN relaxation in a fixed cell for the elastic constants, 2 runs (3 atoms, 1,024 k-points): 23 s (4 steps) and 25 s (3 steps) on 4 vCPUs (AMD EPYC)."]}}